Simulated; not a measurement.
{"formula": "Sc4Ag2In5", "space_group": "P2/m", "property": "Bader charges", "method": {"name": "r²SCAN, with Bader's analysis of the density", "program": "our DFT code", "known_error": "In our tests on over 100 crystals, our DFT code's and VASP's mean charges of an element differed by 0.01 e in the median, and by about 0.3 e at most, in perchlorates, where our DFT code's match a calculation with all the electrons."}, "notes": ["Sites are numbered by element in the order of the structure's list, and are given only where an element's atoms differ by 0.05 e or more.", "A Bader charge is not an oxidation state: in a salt it's usually smaller, and in an alloy it also counts how the atoms share the space.", "Our own script averages the atoms' charges, and gives any maximum of the density on a bond between two like atoms of a non-metal or metalloid to those atoms.", "Electrons between the atoms, as in an electride, count as an atom's unless the density has a maximum there."], "caution": "The crystal's structure or ground state is in some doubt; see the notes after the results.", "values": {"mean_charges_e": {"Sc": 1.44, "Ag": -1.06, "In": -0.73}, "charges_of_unlike_sites_e": {"In1": -0.67, "In2": -0.72, "In3": -0.75}, "mean_basin_volumes_Å3": {"Sc": 12.9, "Ag": 24.2, "In": 28.1}}, "structure": {"cell": {"a": 7.555, "b": 3.279, "c": 9.744, "beta": 94.7}, "sites": [["Sc", "2m", 0.2373, 0, 0.5604], ["Sc", "2m", 0.3264, 0, 0.1182], ["Ag", "2n", 0.4331, 0.5, 0.3657], ["In", "1b", 0, 0.5, 0], ["In", "2n", 0.0575, 0.5, 0.3109], ["In", "2n", 0.3246, 0.5, 0.8408]], "relaxed_in": "r²SCAN", "starting_structure": "a calculated one from the Alexandria database"}, "ground_state": {"method": "r²SCAN", "program": "our DFT code", "energy_above_hull_meV_per_atom": 45, "magnetic_order": "antiferromagnetic", "kind_of_order_is_decided_in_this_method": false}, "notes_on_the_results": {"notes": ["The remaining notes are on the crystal's structure and ground state.", "The magnetic order is undecided, since the lowest states are too close to rank with confidence. Only some starts reach its moments, and DFT often gives such a metal moments that the real one lacks, so this one's may not be real."]}, "run_times": {"this_property": ["Our DFT code, r²SCAN single point with Bader charges (22 atoms, 200 k-points, spin-polarised): 4.2 min on 16 vCPUs (AMD EPYC)."]}}